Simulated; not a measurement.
{"property": "hyperfine couplings of a paramagnetic defect, as ESR and ENDOR would see them", "host": "Hf₀.₅Zr₀.₅O₂ in hafnia's polar orthorhombic form, with Hf and Zr in alternate (001) planes", "formula": "HfZrO4", "defect": "C on a site of O next to Ga on a site of Hf", "symbol": "C_O–Ga_Hf", "charge": 0, "spin_S": "1/2", "lies_on": "site 2 of O's 4 kinds (2 Hf and 1 Zr at a mean 2.11 Å in the crystal)", "method": "Every coupling is calculated by DFT, and not measured, in the plane-wave PAW program VASP 6.6.1 (a patched build), with the tensors as in Szász, Hornos, Marsman and Gali (Phys. Rev. B 88, 075202). Each is under its method's name: the screened hybrid HSE06; DD-PBE0, an unscreened hybrid with a share of 1/ε∞ = 0.205 of exact exchange (with ε∞ from r²SCAN in our DFT code); the meta-GGA r²SCAN; or the GGA PBEsol. With less exact exchange a trapped carrier tends to spread further. The cell has 144 sites, on r²SCAN's lattice from our DFT code, with the Γ point alone, a cutoff of 405 eV and the PAW files C, Ga_d_GW, Hf_sv, O and Zr_sv_GW. The starting structure and the spin came from an earlier search over sites, shapes and spins, in r²SCAN and HSE06 in our DFT code. HSE06 relaxed it at that spin, aiming at forces under 0.05 eV/Å. Each method was then made self-consistent at that one structure and spin, from HSE06's orbitals. The contact term includes VASP's perturbative term for the core's polarisation at C and O, which VASP finds with a GGA's potential in every method. It leaves out the frozen core's polarisation at Ga, Hf and Zr. No quadrupole coupling is given for Hf, as the field gradient there depends too much on the PAW file or on spin–orbit coupling. The calculation is scalar-relativistic, with no spin–orbit coupling, and so has no g shift and no orbital term. It has no vibrations either. Nuclear spins, moments and abundances are from EasySpin's table, after Stone (IAEA INDC(NDS)-0658 and 0650).", "lab_check": "For nuclei other than transition-metal guests' own, the method passed its check against 73 measured couplings of 45 centres: HSE06's median error in a coupling's size was 7%, with 65 within 30%. DD-PBE0's was 7%, r²SCAN's 10% and PBEsol's 19%. HSE06's median error in 16 measured quadrupole couplings' sizes was 8%, and 58 of 71 centres had the point group of their source's model. Signs weren't checked, and many of the measured values were read from abstracts or from others' tables. Another 8 measured centres have no finished calculation.", "known_error": "In tests in HSE06 on a few centres, the largest coupling of the atom with the most spin changed by up to 7% in a cell twice as large (5 centres, in SiC, AlN, Si₃N₄ and HfO₂), by up to 3% with a higher cutoff and finer grids (9 centres), and by under 1% when relaxed further (10). In the first two of those tests, weaker couplings changed by up to 11% and 6%. All of those were at the Γ point. For five more centres in smaller cells of InGaZnO₄, In₂O₃ and ZnO, three of them at a mean-value point, the higher cutoff and finer grids changed none by over 4%. In narrower gaps the spin reaches further, and the errors are larger: for Se⁺ in Si, in PBEsol, 512 sites on a mesh changed the nearest Si's coupling by about 20%, and a weaker one by over a factor of two. Each PAW file was tested on a few small radicals or free ions, against all-electron X2C in PySCF in the same functional, with the coupling's operator by our own code. Each isotope below has VASP's error in a for the worst test with s-like spin, and for the worst with pure p or d spin, whose a comes from polarisation alone, where there was such a test. Those errors are percentages of the all-electron HSE06 value, and a positive one lies on the side away from zero. With p or d spin, much of r²SCAN's and PBEsol's difference from HSE06 in a is this error in the core's treatment, so b and the atoms' spins compare the functionals more fairly. The field gradients weren't tested in that way. Quadrupole couplings of B, Zn, Ga, Ge and In may be somewhat off. Searching 61 defects again, with three times the random moves, found a lower state at 7 of their 183 stable charges (4%).", "definitions": "Couplings are for H = S·A·I, with the state's whole spin S, and include the sign of the isotope's magnetic moment. The isotropic part a is the contact term. The axial part b is half of the dipolar principal value of largest size, so an axial tensor has a + 2b along its axis and a − b across it. At g = 2, 28.0 MHz splits a line by 1 mT. Vzz is the electric field gradient's principal value of largest size, and η is |Vxx − Vyy|/|Vzz|. In the methods other than HSE06, b and Vzz are from the principal values whose axes lie nearest to HSE06's. An atom's spin is the net spin, in electrons, of all the space that is nearer to it than to any other atom, so a vacancy's is shared among its neighbours. The parts by angular momentum are those within its PAW sphere, which misses much of a diffuse orbital and can take in some of a neighbour's. Places are in Å from the defect's middle. They and the axes are in the Cartesian frame of the primitive cell below. A small v is a vacancy.", "notes": ["In the search this charge was never the lowest, at any Fermi level in the gap, so it would be seen only out of equilibrium, as after light or irradiation.", "A small a of Zr is rough, and wasn't used in finding the point group. The couplings were calculated with VASP's fine grid doubled. "], "structure_in_HSE06": {"in_words": "One C lies between the sites, with 1 O at 1.44 Å, 1 Ga at 1.90 Å and 1 Zr at 2.31 Å. One Ga lies 0.57 Å from a 7-fold site of Hf, with 3 O at 1.83 to 1.97 Å and 1 C at 1.90 Å. A 3-fold site of O is empty, 1.10 Å from the C and 2.28 Å from the Ga. Those two atoms are 1.90 Å apart.", "atoms_as_element_x_y_z_spin": ["C 0.42 0.30 -0.48 0.76", "Ga 0.19 -1.01 0.87 0.01", "O 1.85 0.29 -0.62 0.07", "O -1.15 -2.02 1.62 0.00", "O 0.80 -0.02 2.44 0.02", "O 1.51 -2.29 1.58 0.00", "Zr 0.06 1.70 -2.29 0.00", "Hf -2.45 1.78 0.39 0.00", "O -1.30 2.89 -0.92 0.01", "O -3.11 0.05 -0.39 0.00", "O 0.90 0.05 -3.12 0.03", "O 1.48 -2.43 -1.04 0.01", "O -1.77 0.69 2.06 0.01", "O 1.34 2.81 -0.96 0.01", "O -1.44 -2.14 -1.03 0.01", "O -1.75 0.70 -2.93 0.00"]}, "spin_on_all_atoms_by_element": {"HSE06": {"C": 0.76, "Ga": 0.01, "Hf": 0.01, "O": 0.2, "Zr": 0.01}, "DD-PBE0": {"C": 0.75, "Ga": 0.01, "Hf": 0.02, "O": 0.2, "Zr": 0.02}, "r²SCAN": {"C": 0.76, "Ga": 0.01, "Hf": 0.01, "O": 0.21, "Zr": 0.01}, "PBEsol": {"C": 0.7, "Ga": 0.01, "Hf": 0.02, "O": 0.23, "Zr": 0.03}}, "isotopes": {"⁶⁹Ga": {"I": "3/2", "γ/2π_MHz/T": 10.248, "Q_barn": 0.171, "natural_abundance_percent": 60.108, "tests_on_radicals": {"with s-like spin": {"all_electron_a_in_HSE06_MHz": 1783, "VASP's_error_percent": {"HSE06": -1, "r²SCAN": -3, "PBEsol": 0}}, "with pure p spin": {"all_electron_a_in_HSE06_MHz": -310, "VASP's_error_percent": {"HSE06": 22, "r²SCAN": 31, "PBEsol": 5}}, "VASP's_error_in_b_in_HSE06_percent": -2}}, "¹³C": {"I": "1/2", "γ/2π_MHz/T": 10.708, "natural_abundance_percent": 1.07, "tests_on_radicals": {"with s-like spin": {"all_electron_a_in_HSE06_MHz": 288, "VASP's_error_percent": {"HSE06": 1, "r²SCAN": 9, "PBEsol": 5}}, "with pure p spin": {"all_electron_a_in_HSE06_MHz": 83.2, "VASP's_error_percent": {"HSE06": 5, "r²SCAN": 40, "PBEsol": 19}}, "VASP's_error_in_b_in_HSE06_percent": 3}}, "¹⁷O": {"I": "5/2", "γ/2π_MHz/T": -5.774, "Q_barn": -0.0256, "natural_abundance_percent": 0.038, "tests_on_radicals": {"with s-like spin": {"all_electron_a_in_HSE06_MHz": -275, "VASP's_error_percent": {"HSE06": 3, "r²SCAN": 15, "PBEsol": 6}}, "with pure p spin": {"all_electron_a_in_HSE06_MHz": -58.8, "VASP's_error_percent": {"HSE06": 5, "r²SCAN": 69, "PBEsol": 19}}, "VASP's_error_in_b_in_HSE06_percent": 2}}, "¹⁷⁷Hf": {"I": "7/2", "γ/2π_MHz/T": 1.728, "Q_barn": 3.37, "natural_abundance_percent": 18.6, "tests_on_radicals": {"with pure d spin": "none", "with s-like spin": {"all_electron_a_in_HSE06_MHz": 511, "VASP's_error_percent": {"HSE06": 10, "r²SCAN": 10, "PBEsol": 12}}, "VASP's_error_in_b_in_HSE06_percent": -7}}, "⁹¹Zr": {"I": "5/2", "γ/2π_MHz/T": -3.975, "Q_barn": -0.176, "natural_abundance_percent": 11.22, "tests_on_radicals": {"with pure d spin": {"all_electron_a_in_HSE06_MHz": 241, "VASP's_error_percent": {"HSE06": 16, "r²SCAN": 58}}, "with s-like spin": {"all_electron_a_in_HSE06_MHz": -255, "VASP's_error_percent": {"HSE06": -12, "r²SCAN": -9, "PBEsol": -10}}, "VASP's_error_in_b_in_HSE06_percent": 0}}}, "about_the_shells": "No symmetry was imposed on the runs. The approximate point group has those of the crystal's operations that keep the nearby atoms within 0.07 Å (0.2 Å in a flexible network, if its bonds match), and the main spins and their couplings within 15%, in HSE06 or on a mesh if one was run. Spins and tensors are averaged over it, since the supercell and its k-point often have less symmetry than the defect. Where they split like nuclei by more than that, the group found is too low. A shell is the nuclei of one element that lie about as far from the defect's middle and whose principal values match within about 5% of the largest, by symmetry or by chance. Its values are their mean, and its place, neighbours and axis are those of one of them. Only the defect's own atoms, those with the most spin and the most strongly coupled are given, and none that lies nearly as close to the defect's image in the next cell. The values are for one frozen structure, whose spin can be gathered on fewer atoms than ESR finds. A real centre that hops or tunnels between like distortions shows their average, and one on another of the host's sites may differ.", "approximate_point_group": "C1", "shells": [{"nucleus": "⁶⁹Ga", "count": 1, "role": "the defect's own", "place_Å": "0.19 -1.01 0.87", "from_the_nearest_atom_with_the_most_spin_Å": 1.9, "neighbours": "3 O at 1.83 to 1.97 Å and 1 C at 1.90 Å", "spin_on_each_atom": {"HSE06": 0.01, "DD-PBE0": 0.011, "r²SCAN": 0.007, "PBEsol": 0.012}, "spin_in_its_sphere_in_HSE06": {"s": -0.011, "p": 0.002, "d": 0.011}, "isotropic_a_MHz": {"HSE06": -227, "DD-PBE0": -221, "r²SCAN": -240, "PBEsol": -208}, "axial_b_MHz": {"HSE06": 7.6, "DD-PBE0": 7.6, "r²SCAN": 7.83, "PBEsol": 7.52}, "principal_values_in_HSE06_MHz": [-236, -233, -212], "axis_of_b_in_HSE06": "-0.06 0.72 0.69", "quadrupole_coupling_eQVzz/h_MHz": {"HSE06": -75.2, "DD-PBE0": -74.4, "r²SCAN": -73.1, "PBEsol": -69.8}, "η_in_HSE06": 0.42}, {"nucleus": "¹³C", "count": 1, "role": "the defect's own and the one with the most spin in HSE06", "place_Å": "0.42 0.30 -0.48", "neighbours": "1 O at 1.44 Å, 1 Ga at 1.90 Å and 1 Zr at 2.31 Å", "spin_on_each_atom": {"HSE06": 0.76, "DD-PBE0": 0.753, "r²SCAN": 0.757, "PBEsol": 0.7}, "spin_in_its_sphere_in_HSE06": {"s": 0.026, "p": 0.376}, "isotropic_a_MHz": {"HSE06": 92.5, "DD-PBE0": 88.6, "r²SCAN": 166, "PBEsol": 70.7}, "core's_part_of_a_in_HSE06_MHz": -81.1, "axial_b_MHz": {"HSE06": 69.8, "DD-PBE0": 69.4, "r²SCAN": 72.2, "PBEsol": 63.9}, "principal_values_in_HSE06_MHz": [232, 25.8, 19.7], "axis_of_b_in_HSE06": "0.08 0.68 0.73"}, {"nucleus": "¹⁷O", "count": 1, "place_Å": "1.85 0.29 -0.62", "from_the_nearest_atom_with_the_most_spin_Å": 1.44, "neighbours": "1 C at 1.44 Å, 1 Hf at 2.11 Å and 2 Zr at 2.24 to 2.83 Å", "spin_on_each_atom": {"HSE06": 0.071, "DD-PBE0": 0.072, "r²SCAN": 0.072, "PBEsol": 0.077}, "spin_in_its_sphere_in_HSE06": {"s": 0.001, "p": 0.044}, "isotropic_a_MHz": {"HSE06": -5.9, "DD-PBE0": -5.27, "r²SCAN": -17.2, "PBEsol": -0.79}, "core's_part_of_a_in_HSE06_MHz": 8.59, "axial_b_MHz": {"HSE06": -12.2, "DD-PBE0": -12.2, "r²SCAN": -11.4, "PBEsol": -12.4}, "principal_values_in_HSE06_MHz": [-30.3, 7.41, 5.15], "axis_of_b_in_HSE06": "0.12 0.67 0.73", "quadrupole_coupling_eQVzz/h_MHz": {"HSE06": -7.45, "DD-PBE0": -7.4, "r²SCAN": -7.4, "PBEsol": -6.9}, "η_in_HSE06": 0.67}, {"nucleus": "¹⁷⁷Hf", "count": 1, "place_Å": "2.95 1.81 0.32", "from_the_nearest_atom_with_the_most_spin_Å": 3.06, "neighbours": "7 O at 2.09 to 2.29 Å", "spin_on_each_atom": {"HSE06": 0.008, "DD-PBE0": 0.008, "r²SCAN": 0.008, "PBEsol": 0.01}, "spin_in_its_sphere_in_HSE06": {"s": 0.001, "p": 0.001, "d": 0.008}, "isotropic_a_MHz": {"HSE06": 22.2, "DD-PBE0": 22.9, "r²SCAN": 22.6, "PBEsol": 26.5}, "axial_b_MHz": {"HSE06": 1.2, "DD-PBE0": 1.23, "r²SCAN": 1.07, "PBEsol": 1.42}, "principal_values_in_HSE06_MHz": [24.6, 21.1, 21.0], "axis_of_b_in_HSE06": "0.40 0.73 0.55"}, {"nucleus": "¹⁷O", "count": 1, "place_Å": "0.90 0.05 -3.12", "from_the_nearest_atom_with_the_most_spin_Å": 2.7, "neighbours": "2 Zr at 2.03 to 2.16 Å and 1 Hf at 2.07 Å", "spin_on_each_atom": {"HSE06": 0.032, "DD-PBE0": 0.032, "r²SCAN": 0.033, "PBEsol": 0.037}, "spin_in_its_sphere_in_HSE06": {"s": 0.002, "p": 0.022}, "isotropic_a_MHz": {"HSE06": -12.3, "DD-PBE0": -12.0, "r²SCAN": -14.3, "PBEsol": -10.9}, "core's_part_of_a_in_HSE06_MHz": 3.75, "axial_b_MHz": {"HSE06": -4.81, "DD-PBE0": -4.89, "r²SCAN": -5.22, "PBEsol": -5.37}, "principal_values_in_HSE06_MHz": [-21.9, -7.58, -7.36], "axis_of_b_in_HSE06": "-0.36 -0.37 0.86", "quadrupole_coupling_eQVzz/h_MHz": {"HSE06": 1.51, "DD-PBE0": 1.46, "r²SCAN": 1.35, "PBEsol": 1.23}, "η_in_HSE06": 0.29}, {"nucleus": "⁹¹Zr", "count": 1, "place_Å": "2.56 -1.03 -2.28", "from_the_nearest_atom_with_the_most_spin_Å": 3.1, "neighbours": "7 O at 2.08 to 2.24 Å", "spin_on_each_atom": {"HSE06": 0.01, "DD-PBE0": 0.011, "r²SCAN": 0.012, "PBEsol": 0.014}, "spin_in_its_sphere_in_HSE06": {"s": 0.002, "p": 0.001, "d": 0.007}, "isotropic_a_MHz": {"HSE06": -15.1, "DD-PBE0": -14.3, "r²SCAN": -13.2, "PBEsol": -16.7}, "axial_b_MHz": {"HSE06": -1.76, "DD-PBE0": -1.81, "r²SCAN": -1.64, "PBEsol": -2.14}, "principal_values_in_HSE06_MHz": [-18.6, -13.5, -13.1], "axis_of_b_in_HSE06": "-0.24 0.62 0.74", "quadrupole_coupling_eQVzz/h_MHz": {"HSE06": -34.5, "DD-PBE0": -34.6, "r²SCAN": -34.1, "PBEsol": -34.9}, "η_in_HSE06": 0.76}, {"nucleus": "⁹¹Zr", "count": 1, "place_Å": "0.06 1.70 -2.29", "from_the_nearest_atom_with_the_most_spin_Å": 2.31, "neighbours": "7 O at 2.03 to 2.83 Å and 1 C at 2.31 Å", "spin_on_each_atom": {"HSE06": -0.002, "DD-PBE0": -0.001, "r²SCAN": -0.004, "PBEsol": 0.005}, "spin_in_its_sphere_in_HSE06": {"s": -0.002, "d": -0.004, "f": 0.001}, "isotropic_a_MHz": {"HSE06": 12.6, "DD-PBE0": 12.0, "r²SCAN": 14.1, "PBEsol": 9.29}, "axial_b_MHz": {"HSE06": -0.6, "DD-PBE0": -0.62, "r²SCAN": -0.57, "PBEsol": -0.75}, "principal_values_in_HSE06_MHz": [13.7, 12.8, 11.4], "axis_of_b_in_HSE06": "-0.08 0.99 0.14", "quadrupole_coupling_eQVzz/h_MHz": {"HSE06": 23.5, "DD-PBE0": 23.5, "r²SCAN": 23.1, "PBEsol": 23.1}, "η_in_HSE06": 0.23}, {"nucleus": "¹⁷O", "count": 1, "place_Å": "0.80 -0.02 2.44", "from_the_nearest_atom_with_the_most_spin_Å": 2.96, "neighbours": "1 Ga at 1.95 Å and 2 Zr at 2.02 to 2.10 Å", "spin_on_each_atom": {"HSE06": 0.017, "DD-PBE0": 0.018, "r²SCAN": 0.018, "PBEsol": 0.02}, "spin_in_its_sphere_in_HSE06": {"s": 0.001, "p": 0.011}, "isotropic_a_MHz": {"HSE06": -7.94, "DD-PBE0": -7.86, "r²SCAN": -8.62, "PBEsol": -7.59}, "core's_part_of_a_in_HSE06_MHz": 1.86, "axial_b_MHz": {"HSE06": -2.65, "DD-PBE0": -2.69, "r²SCAN": -2.9, "PBEsol": -2.86}, "principal_values_in_HSE06_MHz": [-13.2, -5.36, -5.2], "axis_of_b_in_HSE06": "0.18 -0.14 0.97", "quadrupole_coupling_eQVzz/h_MHz": {"HSE06": 1.6, "DD-PBE0": 1.57, "r²SCAN": 1.47, "PBEsol": 1.44}, "η_in_HSE06": 0.99}], "agreement_between_methods": {"about": "Each is against HSE06. The overlap is 1 − Σ|s − s′|/Σ(|s| + |s′|) over all atoms, and is 1 where their spins are the same. The counts and the mean are over the shells above that have a principal value of 5 MHz or more in HSE06, and the mean is of the changes' sizes, in the principal value whose axis lies nearest to that of HSE06's largest. DD-PBE0 has nearly HSE06's share of exact exchange in this host, so their agreement is little test.", "DD-PBE0": {"overlap_of_the_atoms'_spins": 0.99, "shells_with_the_same_sign_of_a": "8 of 8", "same_strongest_shell": true, "mean_change_in_the_largest_principal_value_percent": 2}, "r²SCAN": {"overlap_of_the_atoms'_spins": 0.99, "shells_with_the_same_sign_of_a": "8 of 8", "same_strongest_shell": false, "mean_change_in_the_largest_principal_value_percent": 15}, "PBEsol": {"overlap_of_the_atoms'_spins": 0.94, "shells_with_the_same_sign_of_a": "8 of 8", "same_strongest_shell": true, "mean_change_in_the_largest_principal_value_percent": 12}}, "host_crystal": {"space_group": "Pc", "primitive_cell_Å": ["0.0000 5.0511 0.0000", "-0.0077 0.0000 5.0781", "5.2654 0.0000 -0.0080"], "supercell_matrix": [[-2, 1, -1], [1, -2, -1], [-1, -2, 1]], "nearest_image_Å": 12.5}, "run_times": ["a rough start in PBEsol or PBEsol+U, an HSE06 relaxation, and the couplings in HSE06 and then in the three other methods, in VASP (144 atoms): 14,272 s on 16 vCPUs (AMD EPYC)."]}